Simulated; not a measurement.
{"formula": "C14H10Au2CuN6", "space_group": "P2_1/c", "property": "band gap and magnetic moments under pressure", "method": {"name": "r²SCAN+rVV10, from cells of slightly less and more volume with the shape and atoms relaxed, at 0 K", "program": "dft", "known_error": "In our tests of r²SCAN on nine mostly stiff crystals without moments, the gap's dE/d ln V was on average 1.0 eV from the measured one and its dE/dP 7 meV per GPa, though a soft crystal's error per GPa can be many times that, and those tests say nothing of a magnet's slopes."}, "notes": ["Its molecules, chains or layers are only weakly bound to one another, so the modulus, and any slope per GPa, is rough.", "The slopes leave out spin–orbit coupling, which can change them.", "The remaining notes are on the crystal's structure and ground state.", "Without a U, the gap in r²SCAN+rVV10 of a compound with moments on an open d shell can be several times too narrow.", "r²SCAN+rVV10 can choose the wrong magnetic order, or give one to a crystal that really has none."], "caution": "Some of these results are doubtful; see the notes after them.", "values": {"gap_slope_with_pressure_meV_per_GPa": null, "gap_slope_with_log_volume_eV": null, "least_direct_gap_slope_with_log_volume_eV": 2.02, "log_moment_slope_with_log_volume": null, "hydrostatic_bulk_modulus_GPa": 14.2}, "structure": {"cell": {"a": 7.236, "b": 13.611, "c": 8.166, "beta": 91.22}, "sites": [["Cu", "2a", 0, 0, 0], ["Au", "4e", 0.4533, 0.2511, 0.2337], ["C", "4e", 0.1153, 0.0869, 0.6923], ["C", "4e", 0.1864, 0.0914, 0.5361], ["C", "4e", 0.195, 0.5767, 0.2178], ["C", "4e", 0.27, 0.5775, 0.0634], ["C", "4e", 0.2649, 0.0078, 0.4701], ["C", "4e", 0.2679, 0.1629, 0.1312], ["C", "4e", 0.3564, 0.6652, 0.6595], ["N", "4e", 0.1185, 0.0042, 0.7805], ["N", "4e", 0.1584, 0.1097, 0.0755], ["N", "4e", 0.2406, 0.6184, 0.5972], ["H", "4e", 0.0508, 0.1499, 0.7487], ["H", "4e", 0.1773, 0.1594, 0.4676], ["H", "4e", 0.1939, 0.6415, 0.2948], ["H", "4e", 0.3288, 0.6448, 0.0163], ["H", "4e", 0.3189, 0.0083, 0.3474]], "relaxed_in": "r²SCAN+rVV10", "starting_structure": "a measured one from the Crystallography Open Database"}, "ground_state": {"method": "r²SCAN+rVV10", "program": "dft", "energy_above_hull_meV_per_atom": 299, "band_gap_eV": 2.0, "band_gap_with_spin_orbit_eV": 1.99, "magnetic_order": "ferromagnetic", "kind_of_order_is_decided_in_this_method": false}, "notes_on_the_results": {"notes": ["With 2% less and more volume (steps of 0.02 in ln V), and the shape and atoms relaxed, in the same magnetic order, the pressure changes by +0.30 and −0.26 GPa, which is a bulk modulus of 14.2 GPa. Each 1% of volume changes a by 0.35%, b by 0.65% and c by 0.02%, and the angles too.", "The r²SCAN+rVV10 gap changes by −34 meV when squeezed and by +2 meV when stretched. Those make no single slope, as the top of the valence bands moves to another k-point when squeezed. The squeezed side alone gives a dE/d ln V of 1.68 eV and the stretched side 0.11, and neither counts as a result.", "The least direct gap changes by −39 meV when squeezed and by +42 meV when stretched, so its dE/d ln V is 2.02 eV and its dE/dP is −142.0 meV per GPa.", "The moments are too weak for a slope, at 0.037 μB per atom. From the squeezed cell to the stretched one, the integral of the spin density's size is 0.037, 0.037 and 0.037 μB per atom.", "Its elastic constants didn't settle whether the structure is mechanically stable, and these results are for it with its symmetry kept.", "The remaining notes are on the crystal's structure and ground state.", "Its volume ends 6% smaller than in the measured structure from which it began. The calculation leaves out thermal and zero-point expansion.", "The magnetic order is undecided, since the lowest states are too close to rank with confidence. The spins lie 7.2 Å or more apart and hardly couple, so they would be paramagnetic at all but the lowest temperatures."]}, "run_times": {"this_property": ["r²SCAN+rVV10 relaxation in a fixed cell, 9 runs (66 atoms, 48 k-points, spin-polarised): from 1.8 min (1 step) to 8.4 min (8 steps) on 16 vCPUs (Intel Xeon), summing to 38 min.", "r²SCAN+rVV10 single point with band energies, 3 runs (66 atoms, 48 k-points, spin-polarised): from 1.9 min (bands at 23 k-points) to 2.0 min (bands at 22 k-points) on 16 vCPUs (Intel Xeon), summing to 5.7 min.", "Together these used 12 vCPU-hours."]}}